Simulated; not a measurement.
{"formula": "Li2O2", "space_group": "P6_3/mmc", "property": "dielectric response", "method": {"name": "r²SCAN perturbation theory, at 0 K", "program": "dft", "known_error": "In our tests against measurements, in r²SCAN, electronic permittivities of main-group and closed-shell compounds were typically 4% too high (65 crystals), and static ones under 20 were 4% off (85, mostly measured at room temperature)."}, "notes": ["The indices and the reflectance, at normal incidence, hold well below the gap and above the vibrations, and the polarisability is by Clausius and Mossotti's relation. A single permittivity is a mean over directions, and the single index and the reflectance follow from the mean electronic permittivity. The principal indices are listed lowest first, and the birefringence is their spread.", "Tensors have x along a and y in the plane of a and b, and a Born tensor is that of the atom at its site's listed position, with a row for each direction of the field. An element's sites are numbered in the structure's order.", "The listed frequencies are harmonic, at Γ and transverse, with each degenerate set given once. Stability away from Γ wasn't calculated.", "The remaining notes are on the crystal's structure and ground state.", "The gap in r²SCAN is typically 20 to 30% too narrow, by our tests."], "structure": {"cell": {"a": 3.112, "c": 7.595}, "sites": [["Li", "2a", 0, 0, 0], ["Li", "2c", "1/3", "2/3", 0.25], ["O", "4f", "1/3", "2/3", 0.6494]], "relaxed_in": "r²SCAN", "starting_structure": "a calculated one from the Materials Project"}, "values": {"static_permittivity": 8.62, "electronic_permittivity": 2.88, "ionic_permittivity": 5.74, "refractive_index": 1.7, "principal_refractive_indices": [1.589, 1.589, 1.893], "birefringence": 0.303, "reflectance_below_the_gap": 0.067, "electronic_polarisability_Å3_per_formula_unit": 2.93, "static_permittivity_tensor": [[7.17, 0, 0], [0, 7.17, 0], [0, 0, 11.5]], "electronic_permittivity_tensor": [[2.53, 0, 0], [0, 2.53, 0], [0, 0, 3.58]], "born_charges_e": [{"site": "Li1", "mean": 1.13, "tensor": [[1.06, 0, 0], [0, 1.06, 0], [0, 0, 1.27]]}, {"site": "Li2", "mean": 0.93, "tensor": [[1.05, 0, 0], [0, 1.05, 0], [0, 0, 0.68]]}, {"site": "O", "mean": -1.03, "tensor": [[-1.05, 0, 0], [0, -1.05, 0], [0, 0, -0.98]]}], "infrared_active_frequencies_cm-1": [284, 320, 525, 532], "permittivity_that_each_adds": [2.63, 2.21, 0.89, 0.02], "other_optical_frequencies_cm-1": [136, 195, 270, 275, 350, 498, 521, 525, 807, 835], "highest_polar_longitudinal_frequency_cm-1": 705}, "measured": ["The measured highest Raman-active phonon that isn't an LO mode is 790 cm⁻¹, by Raman scattering (quoted by Tian et al., arXiv:1901.06784, 2019).", "A measured frequency includes anharmonicity, which a harmonic one leaves out, and a mode that the measurement doesn't see can lie higher.", "Measured: highest zone-centre phonon 790 cm⁻¹ (powder, Raman)."], "ground_state": {"method": "r²SCAN", "program": "dft", "energy_above_hull_meV_per_atom": 0, "magnetic_order": "none"}, "notes_on_the_results": {"notes": ["Of the 5.74 that the ions add to the mean permittivity, 2.63 comes from the vibration at 284 cm⁻¹ (kinetic energy 70% Li and 30% O), 2.21 from that at 320 cm⁻¹ (86% Li and 14% O) and 0.89 from that at 525 cm⁻¹ (84% Li and 16% O). The polar vibrations' mean frequency, weighted by what each adds and taken over inverse squares, is 316 cm⁻¹.", "The lowest optical vibration's kinetic energy is 83% O and 17% Li, and the highest one's 100% O.", "The structure's symmetry forbids piezoelectricity."]}, "run_times": {"this_property": ["r²SCAN DFPT Γ-point phonons, permittivity and Born charges with their ground state (8 atoms, 324 k-points, 400-point k-mesh for the field's response in a reduced basis): 61 s on 16 vCPUs (Intel Xeon)."]}}